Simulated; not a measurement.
{"formula": "LiSO3F", "space_group": "C2/m", "property": "spin–orbit splittings at the band edges", "method": {"name": "r²SCAN with spin–orbit coupling", "program": "dft", "known_error": "In our tests on 11 semiconductors with no atom heavier than tellurium, r²SCAN's split-off energies were typically 5% under the measured ones (in Carrier and Wei, arXiv:cond-mat/0403409), while its gaps are usually too narrow, and its spin splittings have had only one test against measurement (Sakano et al., arXiv:1205.3005)."}, "notes": ["The bands, and so the gap, were made self-consistent with spin–orbit coupling, with no atom moved.", "The crystal has an inversion, which with time reversal keeps every level twofold, so no band's spins are split.", "The remaining notes are on the crystal's structure and ground state.", "The gap in r²SCAN+rVV10 is typically 20 to 30% too narrow, by our tests."], "structure": {"cell": {"a": 8.436, "b": 7.458, "c": 4.649, "beta": 92.42}, "sites": [["Li", "4g", 0, 0.1929, 0], ["S", "4i", 0.2915, 0, 0.2948], ["O", "4i", 0.1248, 0, 0.1994], ["O", "8j", 0.1267, 0.3361, 0.7642], ["F", "4i", 0.2839, 0, 0.6321]], "relaxed_in": "r²SCAN+rVV10", "starting_structure": "a measured one from the Crystallography Open Database"}, "values": {"r²SCAN_gap_without_the_coupling_eV": 6.91, "r²SCAN_gap_with_the_coupling_eV": 6.91, "valence_top_at": "Γ", "conduction_bottom_at": "Γ", "valence_spin_splitting_meV": 0, "valence_spin_splitting_coefficient_α_eV_Å": 0, "conduction_spin_splitting_meV": 0, "conduction_spin_splitting_coefficient_α_eV_Å": 0}, "ground_state": {"method": "r²SCAN+rVV10", "program": "dft", "energy_above_hull_meV_per_atom": 0, "magnetic_order": "none"}, "notes_on_the_results": {"notes": ["Without the coupling, neither edge is a threefold level that lies clear of the other bands, so no split-off energy is given.", "The remaining notes are on the crystal's structure and ground state.", "Its volume ends 10% smaller and its cell's c ends 7% shorter than in the measured structure from which it began. The calculation leaves out thermal and zero-point expansion."]}, "run_times": {"this_property": ["r²SCAN single point, 2 runs (12 atoms): 6 s (64 k-points) and 13 s (288 k-points) on 4 vCPUs (AMD EPYC).", "r²SCAN single point with band energies (12 atoms, 64 k-points, bands at 129 k-points): 7 s on 16 vCPUs (AMD EPYC).", "r²SCAN single point with band energies (12 atoms, 64 k-points, bands at 5 k-points): 6 s on 4 vCPUs (AMD EPYC).", "r²SCAN+SOC single point with band energies (12 atoms, 64 k-points, with a search for the band edges over many further k-points): 7 s on 16 vCPUs (AMD EPYC).", "Together these used 5.4 vCPU-minutes."]}}